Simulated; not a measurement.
{"formula": "AgScW2O8", "space_group": "P1", "property": "band gap", "method": {"name": "HSE06, without phonons or spin–orbit coupling, but for the values that name the coupling", "program": "dft", "known_error": "In our tests on 25 oxides of early transition metals to which it gave 2 to 4 eV, HSE06 missed the measured gap, mostly an edge of absorption, by 0.4 eV on average, and was usually too wide."}, "notes": ["HSE06's band edges were sought on its k-mesh, at points where the ground state's bands lie at or near their edges, and where its own levels pointed to a narrower gap. So a place that symmetry doesn't fix is usually taken from those bands, and is only rough.", "The change that spin–orbit coupling makes to the gap is from HSE06 made self-consistent with it.", "Coordinates of k are in the reciprocal axes of the conventional cell."], "caution": "The crystal's structure or ground state is in some doubt; see the notes after the results.", "values": {"band_gap_eV": 3.39, "gap_type": "indirect", "valence_top_at": "zone-boundary point k = (0.5, 0, 0)", "conduction_bottom_at": "zone-boundary point k = (0, 0.5, 0)", "least_direct_gap_eV": 3.61, "least_direct_gap_at": "near k = (0.25, 0.25, −0.04)", "band_gap_with_spin_orbit_eV": 3.35, "least_direct_gap_with_spin_orbit_eV": 3.51}, "structure": {"cell": {"a": 4.974, "b": 6.097, "c": 6.196, "alpha": 117.65, "beta": 110.13, "gamma": 90.78}, "sites": [["Ag", "1a", 0, 0, 0], ["Sc", "1a", 0.3956, 0.4516, 0.941], ["W", "1a", 0.2137, 0.7406, 0.4621], ["W", "1a", 0.7061, 0.3804, 0.4571], ["O", "1a", 0.1181, 0.5449, 0.6514], ["O", "1a", 0.1914, 0.0538, 0.6777], ["O", "1a", 0.2454, 0.7603, 0.1914], ["O", "1a", 0.3244, 0.364, 0.2211], ["O", "1a", 0.5919, 0.7532, 0.6493], ["O", "1a", 0.6489, 0.3559, 0.7162], ["O", "1a", 0.7247, 0.0742, 0.2506], ["O", "1a", 0.8055, 0.5533, 0.2579]], "relaxed_in": "r²SCAN", "starting_structure": "a calculated one from the Alexandria database"}, "ground_state": {"method": "r²SCAN", "program": "dft", "energy_above_hull_meV_per_atom": 50, "band_gap_eV": 2.27, "band_gap_with_spin_orbit_eV": 2.22, "magnetic_order": "none"}, "notes_on_the_results": {"notes": ["The remaining notes are on the crystal's structure and ground state.", "The crystal lies 50 meV per atom above another structure of this formula, one built by analogy with a form of LiScW₂O₈, in space group C2/c."]}, "run_times": {"this_property": ["HSE06 single point with band energies, 2 runs (12 atoms): 16 s (36 k-points, bands at 3 k-points) and 17 s (64 k-points, bands at 1 k-point) on 16 vCPUs (AMD EPYC).", "HSE06+SOC single point with band energies (12 atoms, 36 k-points, bands at 3 k-points): 1.8 min on 16 vCPUs (AMD EPYC).", "Together these used 38 vCPU-minutes."]}}